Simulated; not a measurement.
{"formula": "LiUF5", "space_group": "I4_1/a", "property": "Bader charges", "method": {"name": "r²SCAN+U (U = 1 eV on uranium), with Bader's analysis of the density", "program": "our DFT code", "known_error": "In our tests on over 100 crystals, our DFT code's and VASP's mean charges of an element differed by 0.01 e in the median, and by about 0.3 e at most, in perchlorates, where our DFT code's match a calculation with all the electrons."}, "notes": ["Sites are numbered by element in the order of the structure's list, and are given only where an element's atoms differ by 0.05 e or more.", "A Bader charge is not an oxidation state: in a salt it's usually smaller, and in an alloy it also counts how the atoms share the space.", "Our own script averages the atoms' charges, and gives any maximum of the density on a bond between two like atoms of a non-metal or metalloid to those atoms.", "The values leave out spin–orbit coupling.", "The remaining notes are on the crystal's structure and ground state.", "The ground state's moments on uranium are the spins alone, without the orbital moments that spin–orbit coupling brings. The real moments on uranium, and their order, may be quite different, or they may vanish.", "In our tests on UO₂, CeO₂ and CeF₃, the gap in r²SCAN+U was about 1 to 3 eV too narrow (against the measured gaps in Chen and Kaltsoyannis, J. Phys. Chem. C 126, 11426, 2022; Lukens et al., Chemical Science, 2023; and Itoh et al., Journal of Luminescence, 2009).", "r²SCAN+U can choose the wrong magnetic order, or give one to a crystal that really has none."], "caution": "The crystal's structure or ground state is in some doubt; see the notes after the results.", "values": {"mean_charges_e": {"Li": 0.92, "U": 2.95, "F": -0.77}, "charges_of_unlike_sites_e": {"F1": -0.78, "F2": -0.81, "F3": -0.77, "F4": -0.76, "F5": -0.74}, "mean_basin_volumes_Å3": {"Li": 2.9, "U": 15.2, "F": 13.6}}, "structure": {"origin_choice": 2, "cell": {"a": 14.866, "c": 6.511}, "sites": [["Li", "16f", 0.0634, 0.1687, 0.2732], ["U", "16f", 0.0608, 0.0562, 0.7492], ["F", "16f", 0.0364, 0.0527, 0.3731], ["F", "16f", 0.0495, 0.1705, 0.9806], ["F", "16f", 0.066, 0.3568, 0.6742], ["F", "16f", 0.0721, 0.4559, 0.9961], ["F", "16f", 0.1565, 0.4541, 0.3854]], "relaxed_in": "r²SCAN+U (U = 1 eV on uranium)", "starting_structure": "a measured one from the Crystallography Open Database"}, "ground_state": {"method": "r²SCAN+U", "program": "our DFT code", "energy_above_hull_meV_per_atom": 0, "magnetic_order": "ferromagnetic", "kind_of_order_is_decided_in_this_method": false}, "notes_on_the_results": {"notes": ["The basins leave out 4% of the cell, where the density is under 0.001 electrons per bohr³.", "The remaining notes are on the crystal's structure and ground state.", "The magnetic order is undecided, since the lowest states are too close to rank with confidence."]}, "run_times": {"this_property": ["Our DFT code, r²SCAN+U single point with Bader charges (56 atoms, 81 k-points, spin-polarised): 3.3 min on 16 vCPUs (AMD EPYC)."]}}